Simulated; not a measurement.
{"material": "β-Ga₂O₃/β-Al₀.₅In₀.₂₅Ga₁.₂₅O₃ on β-Ga₂O₃(010)", "family": "junctions of β-Ga₂O₃'s alloys", "design": {"substrate": "beta-Ga2O3", "face": "010", "first": "beta-Ga2O3", "second": "beta-Al0.5In0.25Ga1.25O3"}, "junction": "β-Ga₂O₃/β-Al₀.₅In₀.₂₅Ga₁.₂₅O₃ on β-Ga₂O₃(010)", "structure": "β-gallia", "substrate": "β-Ga₂O₃", "face": "(010)", "method": {"program": "dft", "version": "0.2.0 for most permittivities and relaxations of superlattices", "settings": "PAW at 520 eV. Each layer is relaxed in r²SCAN as a strained bulk crystal. Its band edges are those of a dielectric-dependent hybrid, which is PBE0 with its share of exact exchange set once to the inverse of the layer's electronic permittivity in r²SCAN. r²SCAN adds the shifts from a finer k-mesh and from spin–orbit coupling. The potentials at the atoms of an r²SCAN superlattice line up the two layers, whose middles are held while the interfaces relax, and the barriers are the mean of its two interfaces'."}, "check_against_measurements": {"summary": "The barrier for electrons was compared with 10 measured junctions of β-(Al,Ga)₂O₃ on β-Ga₂O₃ (Bhuiyan et al., 2020, 2021 and 2023; Wakabayashi et al., 2018), each a valence offset from photoemission plus measured gaps, with up to 52% Al, which was rounded to eighths. Its mean error was 0.07 eV in a value and 0.12 eV in a change between two junctions, but nine of the ten come from one laboratory and are uncertain by 0.15 to 0.2 eV, and four are on (100), which isn't offered here since its calculated value depends by up to 0.2 eV on where the alloy's cell is cut. The barrier for holes, on which the type of alignment rests, failed its check, and the face's effect, alloys with In or more Al, other substrates and the gaps are unchecked.", "properties": {"barrier for electrons": {"bar": "met", "least_change_taken_as_resolved": "0.2 eV"}}, "failed": {"barrier for holes": "an error in a change of 0.133 eV, against a bar of 0.06 and 0.125 for predicting no change"}}, "warnings": "An alloy is one small ordered cell, the interfaces are undoped, and the atoms don't vibrate. Whether a layer could be grown, or would relax its strain, separate or take another structure, is untested.", "definitions": "The barrier for electrons is the second layer's conduction edge less the first's, and that for holes is the first's valence edge less the second's. Of the four methods, the last is the result, and the only one that the check against measurements speaks of. The substrate only sets the lattice in the plane. Strain is positive under tension, against a lattice that in an alloy is interpolated linearly between calculated ones.", "barriers_from_the_first_layer_into_the_second_eV": {"r²SCAN": {"electrons": 0.221, "holes": -0.192}, "HSE06": {"electrons": 0.178, "holes": -0.194}, "dielectric-dependent hybrid": {"electrons": 0.23, "holes": -0.1}, "that hybrid with spin–orbit coupling": {"electrons": 0.23, "holes": -0.099}}, "calculated_alignment": "between straddling and staggered, as one barrier is under 0.1 eV", "layers": [{"material": "β-Ga₂O₃", "is_an_ordered_model_of_an_alloy": false, "strains_along_the_cell_vectors_in_the_plane_percent": [0.0, 0.0], "principal_strains_in_the_plane_percent": [0.0, 0.0], "strain_along_the_growth_percent": -0.0, "mean_bonds_A": {"Ga–O": 1.998, "Ga–O in tetrahedra": 1.844}, "electronic_permittivity_r2scan": 3.77, "share_of_exact_exchange": 0.265, "orbitals_of_the_edges_r2scan": {"valence": {"O 2p": 0.986, "Ga 4p": 0.005, "Ga 3d": 0.007}, "conduction": {"O 2s": 0.318, "O 2p": 0.009, "Ga 4s": 0.66, "Ga 4p": 0.012}}, "gap_eV": {"r²SCAN": 3.023, "HSE06": 4.17, "dielectric-dependent hybrid": 5.04, "that hybrid with spin–orbit coupling": 5.041}, "structure_before_relaxing_A": {"symbols": ["O", "O", "O", "O", "O", "O", "O", "O", "O", "O", "O", "O", "Ga", "Ga", "Ga", "Ga", "Ga", "Ga", "Ga", "Ga"], "cell": [[5.809, 0.0, 0.0], [-2.925066, 11.899769, 0.0], [0.0, 0.0, 3.039]], "positions": [[0.156354, 1.963462, 0.0], [2.764431, 2.05866, 0.0], [0.04208, 5.902285, 0.0], [2.841854, 5.997484, 0.0], [0.119503, 9.841109, 0.0], [2.72758, 9.936307, 0.0], [4.304387, 0.047599, 1.5195], [1.582036, 3.891225, 1.5195], [4.190113, 3.986423, 1.5195], [-1.306179, 7.913346, 1.5195], [1.301898, 8.008545, 1.5195], [-1.420453, 11.85217, 1.5195], [2.990452, 4.045922, 0.0], [-0.106518, 7.853848, 0.0], [1.356015, 1.903963, 1.5195], [1.527919, 9.995806, 1.5195], [4.354899, 1.070979, 0.0], [-1.470965, 10.82879, 0.0], [-0.008432, 4.878905, 1.5195], [2.892366, 7.020864, 1.5195]]}, "structure_after_relaxing_A": {"symbols": ["O", "O", "O", "O", "O", "O", "O", "O", "O", "O", "O", "O", "Ga", "Ga", "Ga", "Ga", "Ga", "Ga", "Ga", "Ga"], "cell": [[5.809, 0.0, 0.0], [-2.925066, 11.899769, 0.0], [0.0, 0.0, 3.038931]], "positions": [[0.15384, 1.95406, 0.0], [2.766487, 2.062662, 0.0], [0.036774, 5.905395, 0.0], [2.84716, 5.994374, 0.0], [0.117447, 9.837107, 0.0], [2.730094, 9.945709, 0.0], [4.309693, 0.04449, 1.519465], [1.57998, 3.887223, 1.519465], [4.192627, 3.995825, 1.519465], [-1.308693, 7.903944, 1.519465], [1.303954, 8.012546, 1.519465], [-1.425759, 11.855279, 1.519465], [2.983887, 4.061075, 0.0], [-0.099953, 7.838694, 0.0], [1.36258, 1.88881, 1.519465], [1.521354, 10.01096, 1.519465], [4.352297, 1.077577, 0.0], [-1.468363, 10.822192, 0.0], [-0.00583, 4.872308, 1.519465], [2.889764, 7.027461, 1.519465]]}}, {"material": "β-Al₀.₅In₀.₂₅Ga₁.₂₅O₃", "is_an_ordered_model_of_an_alloy": true, "strains_along_the_cell_vectors_in_the_plane_percent": [-0.09, -0.57], "principal_strains_in_the_plane_percent": [-0.87, 0.04], "strain_along_the_growth_percent": 0.02, "mean_bonds_A": {"In–O": 2.13, "Ga–O": 1.994, "Al–O": 1.953, "Ga–O in tetrahedra": 1.843}, "electronic_permittivity_r2scan": 3.59, "share_of_exact_exchange": 0.279, "orbitals_of_the_edges_r2scan": {"valence": {"O 2p": 0.983, "Ga 3d": 0.01}, "conduction": {"O 2s": 0.295, "O 2p": 0.065, "In 5s": 0.134, "Ga 4s": 0.417, "Ga 4p": 0.007, "Al 3s": 0.076}}, "gap_eV": {"r²SCAN": 3.052, "HSE06": 4.154, "dielectric-dependent hybrid": 5.17, "that hybrid with spin–orbit coupling": 5.172}, "structure_before_relaxing_A": {"symbols": ["O", "O", "O", "O", "O", "O", "O", "O", "O", "O", "O", "O", "In", "Ga", "Al", "Al", "Ga", "Ga", "Ga", "Ga"], "cell": [[5.809, 0.0, 0.0], [-2.925066, 11.899769, 0.0], [0.0, 0.0, 3.061664]], "positions": [[0.156354, 1.963462, 0.0], [2.764431, 2.05866, 0.0], [0.04208, 5.902285, 0.0], [2.841854, 5.997484, 0.0], [0.119503, 9.841109, 0.0], [2.72758, 9.936307, 0.0], [4.304387, 0.047599, 1.530832], [1.582036, 3.891225, 1.530832], [4.190113, 3.986423, 1.530832], [-1.306179, 7.913346, 1.530832], [1.301898, 8.008545, 1.530832], [-1.420453, 11.85217, 1.530832], [2.990452, 4.045922, 0.0], [-0.106518, 7.853848, 0.0], [1.356015, 1.903963, 1.530832], [1.527919, 9.995806, 1.530832], [4.354899, 1.070979, 0.0], [-1.470965, 10.82879, 0.0], [-0.008432, 4.878905, 1.530832], [2.892366, 7.020864, 1.530832]]}, "structure_after_relaxing_A": {"symbols": ["O", "O", "O", "O", "O", "O", "O", "O", "O", "O", "O", "O", "In", "Ga", "Al", "Al", "Ga", "Ga", "Ga", "Ga"], "cell": [[5.809, 0.0, 0.0], [-2.925066, 11.899769, 0.0], [0.0, 0.0, 3.05456]], "positions": [[0.168385, 1.797324, 0.0], [2.676492, 1.885852, -0.0], [0.101921, 5.971237, 0.0], [2.877726, 6.171885, 0.0], [0.150433, 9.895926, 0.0], [2.669396, 9.965384, -0.0], [4.296772, -0.034279, 1.52728], [1.455451, 3.747541, 1.52728], [4.353559, 3.930125, 1.52728], [-1.253435, 7.993791, 1.52728], [1.32142, 8.135084, 1.52728], [-1.465268, 11.826203, 1.52728], [2.962208, 4.046652, -0.0], [-0.058073, 7.921743, 0.0], [1.294874, 1.770727, 1.52728], [1.508386, 10.041201, 1.52728], [4.322955, 0.992035, -0.0], [-1.496774, 10.805532, -0.0], [0.034747, 4.939457, 1.52728], [2.918167, 7.19427, 1.52728]]}}], "superlattice": {"thicknesses_A": {"β-Al₀.₅In₀.₂₅Ga₁.₂₅O₃": 10.7, "β-Ga₂O₃": 10.6}, "atoms_held": [2, 5, 9, 12, 16, 19, 22, 25, 29, 32, 36, 39, 44, 47, 50, 53, 58, 61, 64, 67, 71, 74, 78, 81, 85, 88, 93, 96, 100, 103, 107, 110, 113, 116, 121, 124, 127, 130, 135, 138], "structure_before_relaxing_A": {"symbols": ["O", "O", "O", "O", "O", "O", "O", "O", "O", "O", "O", "O", "O", "O", "O", "O", "O", "O", "O", "O", "O", "O", "O", "O", "O", "O", "O", "O", "O", "O", "O", "O", "O", "O", "O", "O", "O", "O", "O", "O", "O", "O", "In", "In", "In", "In", "Ga", "Ga", "Ga", "Al", "Al", "Al", "Al", "Al", "Al", "Al", "Ga", "Ga", "Ga", "Ga", "Ga", "Ga", "Ga", "Ga", "Ga", "Ga", "Ga", "Ga", "Ga", "Ga", "O", "O", "O", "O", "O", "O", "O", "O", "O", "O", "O", "O", "O", "O", "O", "O", "O", "O", "O", "O", "O", "O", "O", "O", "O", "O", "O", "O", "O", "O", "O", "O", "O", "O", "O", "O", "O", "O", "O", "O", "O", "O", "Ga", "Ga", "Ga", "Ga", "Ga", "Ga", "Ga", "Ga", "Ga", "Ga", "Ga", "Ga", "Ga", "Ga", "Ga", "Ga", "Ga", "Ga", "Ga", "Ga", "Ga", "Ga", "Ga", "Ga", "Ga", "Ga", "Ga", "Ga"], "cell": [[5.809, 0.0, 0.0], [-2.925066, 11.899769, 0.0], [0.0, 0.0, 21.327218]], "positions": [[0.168385, 1.797324, 0.0], [0.168385, 1.797324, 3.05456], [0.168385, 1.797324, 6.10912], [0.168385, 1.797324, 9.16368], [2.676492, 1.885852, 3.05456], [2.676492, 1.885852, 6.10912], [2.676492, 1.885852, 9.16368], [0.101921, 5.971237, 0.0], [0.101921, 5.971237, 3.05456], [0.101921, 5.971237, 6.10912], [0.101921, 5.971237, 9.16368], [2.877726, 6.171885, 3.05456], [2.877726, 6.171885, 6.10912], [2.877726, 6.171885, 9.16368], [0.150433, 9.895926, 0.0], [0.150433, 9.895926, 3.05456], [0.150433, 9.895926, 6.10912], [0.150433, 9.895926, 9.16368], [2.669396, 9.965384, 3.05456], [2.669396, 9.965384, 6.10912], [2.669396, 9.965384, 9.16368], [1.371706, 11.86549, 1.52728], [1.371706, 11.86549, 4.58184], [1.371706, 11.86549, 7.6364], [1.455451, 3.747541, 1.52728], [1.455451, 3.747541, 4.58184], [1.455451, 3.747541, 7.6364], [1.455451, 3.747541, 10.69096], [4.353559, 3.930125, 1.52728], [4.353559, 3.930125, 4.58184], [4.353559, 3.930125, 7.6364], [-1.253435, 7.993791, 1.52728], [-1.253435, 7.993791, 4.58184], [-1.253435, 7.993791, 7.6364], [-1.253435, 7.993791, 10.69096], [1.32142, 8.135084, 1.52728], [1.32142, 8.135084, 4.58184], [1.32142, 8.135084, 7.6364], [-1.465268, 11.826203, 1.52728], [-1.465268, 11.826203, 4.58184], [-1.465268, 11.826203, 7.6364], [-1.465268, 11.826203, 10.69096], [2.962208, 4.046652, 0.0], [2.962208, 4.046652, 3.05456], [2.962208, 4.046652, 6.10912], [2.962208, 4.046652, 9.16368], [-0.058073, 7.921743, 3.05456], [-0.058073, 7.921743, 6.10912], [-0.058073, 7.921743, 9.16368], [1.294874, 1.770727, 1.52728], [1.294874, 1.770727, 4.58184], [1.294874, 1.770727, 7.6364], [1.508386, 10.041201, 1.52728], [1.508386, 10.041201, 4.58184], [1.508386, 10.041201, 7.6364], [1.508386, 10.041201, 10.69096], [4.322955, 0.992035, 0.0], [4.322955, 0.992035, 3.05456], [4.322955, 0.992035, 6.10912], [4.322955, 0.992035, 9.16368], [-1.496774, 10.805532, 3.05456], [-1.496774, 10.805532, 6.10912], [-1.496774, 10.805532, 9.16368], [0.034747, 4.939457, 1.52728], [0.034747, 4.939457, 4.58184], [0.034747, 4.939457, 7.6364], [2.918167, 7.19427, 1.52728], [2.918167, 7.19427, 4.58184], [2.918167, 7.19427, 7.6364], [2.918167, 7.19427, 10.69096], [0.15384, 1.95406, 12.210426], [0.15384, 1.95406, 15.249357], [0.15384, 1.95406, 18.288288], [2.766487, 2.062662, 12.210426], [2.766487, 2.062662, 15.249357], [2.766487, 2.062662, 18.288288], [2.766487, 2.062662, 0.0], [0.036774, 5.905395, 12.210426], [0.036774, 5.905395, 15.249357], [0.036774, 5.905395, 18.288288], [2.84716, 5.994374, 12.210426], [2.84716, 5.994374, 15.249357], [2.84716, 5.994374, 18.288288], [2.84716, 5.994374, 0.0], [0.117447, 9.837107, 12.210426], [0.117447, 9.837107, 15.249357], [0.117447, 9.837107, 18.288288], [2.730094, 9.945709, 12.210426], [2.730094, 9.945709, 15.249357], [2.730094, 9.945709, 18.288288], [2.730094, 9.945709, 0.0], [4.309693, 0.04449, 10.69096], [4.309693, 0.04449, 13.729891], [4.309693, 0.04449, 16.768822], [4.309693, 0.04449, 19.807753], [1.57998, 3.887223, 13.729891], [1.57998, 3.887223, 16.768822], [1.57998, 3.887223, 19.807753], [4.192627, 3.995825, 10.69096], [4.192627, 3.995825, 13.729891], [4.192627, 3.995825, 16.768822], [4.192627, 3.995825, 19.807753], [-1.308693, 7.903944, 13.729891], [-1.308693, 7.903944, 16.768822], [-1.308693, 7.903944, 19.807753], [1.303954, 8.012546, 10.69096], [1.303954, 8.012546, 13.729891], [1.303954, 8.012546, 16.768822], [1.303954, 8.012546, 19.807753], [-1.425759, 11.855279, 13.729891], [-1.425759, 11.855279, 16.768822], [-1.425759, 11.855279, 19.807753], [2.983887, 4.061075, 12.210426], [2.983887, 4.061075, 15.249357], [2.983887, 4.061075, 18.288288], [-0.099953, 7.838694, 12.210426], [-0.099953, 7.838694, 15.249357], [-0.099953, 7.838694, 18.288288], [-0.099953, 7.838694, 0.0], [1.36258, 1.88881, 10.69096], [1.36258, 1.88881, 13.729891], [1.36258, 1.88881, 16.768822], [1.36258, 1.88881, 19.807753], [1.521354, 10.01096, 13.729891], [1.521354, 10.01096, 16.768822], [1.521354, 10.01096, 19.807753], [4.352297, 1.077577, 12.210426], [4.352297, 1.077577, 15.249357], [4.352297, 1.077577, 18.288288], [-1.468363, 10.822192, 12.210426], [-1.468363, 10.822192, 15.249357], [-1.468363, 10.822192, 18.288288], [-1.468363, 10.822192, 0.0], [-0.00583, 4.872308, 10.69096], [-0.00583, 4.872308, 13.729891], [-0.00583, 4.872308, 16.768822], [-0.00583, 4.872308, 19.807753], [2.889764, 7.027461, 13.729891], [2.889764, 7.027461, 16.768822], [2.889764, 7.027461, 19.807753]]}, "structure_after_relaxing_A": {"symbols": ["O", "O", "O", "O", "O", "O", "O", "O", "O", "O", "O", "O", "O", "O", "O", "O", "O", "O", "O", "O", "O", "O", "O", "O", "O", "O", "O", "O", "O", "O", "O", "O", "O", "O", "O", "O", "O", "O", "O", "O", "O", "O", "In", "In", "In", "In", "Ga", "Ga", "Ga", "Al", "Al", "Al", "Al", "Al", "Al", "Al", "Ga", "Ga", "Ga", "Ga", "Ga", "Ga", "Ga", "Ga", "Ga", "Ga", "Ga", "Ga", "Ga", "Ga", "O", "O", "O", "O", "O", "O", "O", "O", "O", "O", "O", "O", "O", "O", "O", "O", "O", "O", "O", "O", "O", "O", "O", "O", "O", "O", "O", "O", "O", "O", "O", "O", "O", "O", "O", "O", "O", "O", "O", "O", "O", "O", "Ga", "Ga", "Ga", "Ga", "Ga", "Ga", "Ga", "Ga", "Ga", "Ga", "Ga", "Ga", "Ga", "Ga", "Ga", "Ga", "Ga", "Ga", "Ga", "Ga", "Ga", "Ga", "Ga", "Ga", "Ga", "Ga", "Ga", "Ga"], "cell": [[5.809, 0.0, 0.0], [-2.925066, 11.899769, 0.0], [0.0, 0.0, 21.327218]], "positions": [[0.148201, 1.861232, 0.072003], [0.165314, 1.810481, 3.069865], [0.168385, 1.797324, 6.10912], [0.136422, 1.852245, 9.103667], [2.675991, 1.89193, 3.069878], [2.676492, 1.885852, 6.10912], [2.696822, 1.908689, 9.108182], [0.061519, 5.931187, -0.016752], [0.098611, 5.961746, 3.051773], [0.101921, 5.971237, 6.10912], [0.066093, 5.934951, 9.186626], [2.877384, 6.171199, 3.062804], [2.877726, 6.171885, 6.10912], [2.857781, 6.163044, 9.144766], [0.135855, 9.872175, 0.057104], [0.149253, 9.894038, 3.06246], [0.150433, 9.895926, 6.10912], [0.145287, 9.879345, 9.168955], [2.67147, 9.958858, 3.070158], [2.669396, 9.965384, 6.10912], [2.661292, 9.969092, 9.147378], [1.370359, 11.85961, 1.547857], [1.371706, 11.86549, 4.58184], [1.364318, 11.853378, 7.627699], [1.474177, 3.76087, 1.523803], [1.455451, 3.747541, 4.58184], [1.470833, 3.758489, 7.647868], [1.524635, 3.845546, 10.788812], [4.352941, 3.92405, 1.510214], [4.353559, 3.930125, 4.58184], [4.346043, 3.941254, 7.653128], [-1.252994, 7.977349, 1.536134], [-1.253435, 7.993791, 4.58184], [-1.253054, 7.991516, 7.640529], [-1.282575, 7.947533, 10.694165], [1.311593, 8.118374, 1.543951], [1.32142, 8.135084, 4.58184], [1.315037, 8.126845, 7.635806], [-1.46391, 11.846078, 1.546806], [-1.465268, 11.826203, 4.58184], [-1.467363, 11.831414, 7.636137], [-1.444596, 11.817548, 10.678029], [2.985433, 4.059863, -0.041834], [2.969518, 4.05625, 3.047308], [2.962208, 4.046652, 6.10912], [2.985953, 4.0601, 9.212928], [-0.057717, 7.908574, 3.058321], [-0.058073, 7.921743, 6.10912], [-0.069602, 7.88977, 9.176072], [1.312443, 1.796291, 1.565922], [1.294874, 1.770727, 4.58184], [1.309525, 1.787323, 7.61273], [1.495226, 10.027719, 1.564753], [1.508386, 10.041201, 4.58184], [1.504097, 10.028567, 7.626671], [1.496961, 10.022865, 10.65908], [4.329789, 1.00799, 0.042982], [4.323632, 1.000606, 3.065225], [4.322955, 0.992035, 6.10912], [4.322576, 0.98313, 9.144488], [-1.49792, 10.80315, 3.060509], [-1.496774, 10.805532, 6.10912], [-1.498883, 10.792943, 9.150147], [0.039862, 4.926556, 1.525286], [0.034747, 4.939457, 4.58184], [0.040658, 4.93283, 7.638352], [2.913752, 7.195839, 1.538593], [2.918167, 7.19427, 4.58184], [2.91713, 7.193456, 7.633191], [2.896431, 7.118585, 10.707323], [0.139745, 1.891699, 12.205945], [0.15384, 1.95406, 15.249357], [0.153591, 1.908311, 18.288246], [2.754259, 2.036803, 12.211598], [2.766487, 2.062662, 15.249357], [2.752815, 2.044881, 18.291975], [2.695872, 1.911451, 0.069814], [0.061893, 5.957618, 12.237407], [0.036774, 5.905395, 15.249357], [0.059289, 5.948287, 18.260264], [2.85193, 6.013958, 12.189885], [2.84716, 5.994374, 15.249357], [2.854959, 6.010588, 18.308017], [2.861355, 6.158838, 0.031654], [0.131742, 9.859304, 12.167169], [0.117447, 9.837107, 15.249357], [0.122009, 9.849669, 18.280074], [2.688568, 9.952582, 12.139438], [2.730094, 9.945709, 15.249357], [2.72736, 9.931761, 18.298628], [2.695675, 9.950604, 0.086524], [4.299996, -0.021794, 10.687269], [4.302126, 0.035731, 13.735859], [4.309693, 0.04449, 16.768822], [4.305565, 0.036558, 19.8114], [1.574421, 3.88278, 13.735264], [1.57998, 3.887223, 16.768822], [1.527445, 3.848587, 19.713779], [4.272168, 3.965983, 10.852092], [4.196128, 4.00605, 13.754709], [4.192627, 3.995825, 16.768822], [4.275064, 3.959711, 19.653808], [-1.314123, 7.926716, 13.730503], [-1.308693, 7.903944, 16.768822], [-1.28693, 7.955322, 19.806524], [1.31637, 8.09914, 10.685582], [1.309534, 8.026254, 13.729651], [1.303954, 8.012546, 16.768822], [1.301785, 8.051045, 19.812713], [-1.437149, 11.829533, 13.717741], [-1.425759, 11.855279, 16.768822], [-1.449257, 11.808426, 19.820632], [2.97275, 4.046283, 12.264791], [2.983887, 4.061075, 15.249357], [2.971131, 4.050633, 18.245321], [-0.088268, 7.881924, 12.219401], [-0.099953, 7.838694, 15.249357], [-0.092421, 7.872139, 18.276695], [-0.075919, 7.885497, 0.000167], [1.304627, 1.82831, 10.663544], [1.353781, 1.861534, 13.716973], [1.36258, 1.88881, 16.768822], [1.311141, 1.827715, 19.833264], [1.530171, 10.017001, 13.714214], [1.521354, 10.01096, 16.768822], [1.530945, 10.029383, 19.83812], [4.327176, 1.037507, 12.194023], [4.352297, 1.077577, 15.249357], [4.336501, 1.071178, 18.291334], [-1.489387, 10.793852, 12.194951], [-1.468363, 10.822192, 15.249357], [-1.473608, 10.813852, 18.283028], [-1.48554, 10.806892, 0.036472], [0.008544, 4.919082, 10.732391], [-0.004498, 4.88229, 13.729386], [-0.00583, 4.872308, 16.768822], [0.009039, 4.9159, 19.765713], [2.892333, 7.030034, 13.726311], [2.889764, 7.027461, 16.768822], [2.903611, 7.105406, 19.792171]]}}, "run_times": ["r²SCAN relaxation of a strained layer in the DFT code, 2 runs (20 atoms): 43 to 96 s each on 16 vCPUs (Intel Xeon).", "r²SCAN bands and permittivity of a strained layer in the DFT code, 2 runs (20 atoms): 376 to 545 s each on 16 vCPUs (AMD EPYC, Intel Xeon).", "r²SCAN, HSE06, dielectric-dependent hybrid and spin–orbit levels of a strained layer in the DFT code, 2 runs (20 atoms): 74 to 109 s each on 16 vCPUs (AMD EPYC).", "r²SCAN relaxation of the superlattice (140 atoms): 140 s on 16 vCPUs (AMD EPYC)."]}